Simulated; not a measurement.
{"formula": "MnRuPdGa", "space_group": "F-43m", "property": "plasma frequency and Fermi velocity", "method": {"name": "r²SCAN", "program": "The DFT code and BoltzTraP2 26.3.1", "known_error": "In our tests on 28 metals, its plasma frequencies missed the measured ones by 13% in the median and were mostly too high, most of all in the magnets Fe and FeSn, at 1.7 and 2.6 times the measured."}, "notes": ["BoltzTraP2 interpolated the bands from 213 irreducible k-points. The sums over the Fermi surface are at 300 K, without spin–orbit coupling. The plasma frequency is Drude's, unscreened. All electrons are taken to have one mean free path λ, which isn't calculated. Correlations that make electrons heavier are left out.", "These are the figures of the magnetic order that is given, and can change much with that order.", "The remaining notes are on the crystal's structure and ground state.", "r²SCAN can give a metal moments that are too large, or that the real one lacks, and can choose the wrong order."], "caution": "The crystal's structure or ground state is in some doubt; see the notes after the results.", "values": {"plasma_frequency_eV": 3.29, "rms_fermi_velocity_1e5_m_per_s": 3.16, "resistivity_times_mean_free_path_1e-16_ohm_m2": 15.8}, "structure": {"cell": {"a": 6.064}, "sites": [["Mn", "4a", 0, 0, 0], ["Ru", "4c", 0.25, 0.25, 0.25], ["Pd", "4d", 0.75, 0.75, 0.75], ["Ga", "4b", 0.5, 0.5, 0.5]], "relaxed_in": "r²SCAN", "starting_structure": "a calculated one from the Alexandria database"}, "ground_state": {"method": "r²SCAN", "program": "dft", "energy_above_hull_meV_per_atom": 43, "magnetic_order": "antiferromagnetic"}, "notes_on_the_results": {"notes": ["On their own k-mesh, these sums have 0.58 states per eV and atom at the Fermi level.", "The remaining notes are on the crystal's structure and ground state.", "In its magnetic order, a distortion shifts atoms by up to 0.01 Å, which is averaged out in the structure that is given."]}, "run_times": {"this_property": ["r²SCAN single point with band energies, 3 runs (8 atoms, 2,048 k-points, spin-polarised): from 25 s (bands at 98 k-points) to 41 s (bands at 320 k-points) on 16 vCPUs (AMD EPYC), summing to 99 s.", "BoltzTraP2, band interpolation and Boltzmann transport, 2 runs (8 atoms, 8 bands): 6 s (98 irreducible k-points) and 6 s (213 irreducible k-points) on 4 vCPUs (AMD EPYC).", "Together these used 27 vCPU-minutes."]}}